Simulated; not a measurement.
{"formula": "AgInGeS4", "space_group": "I-4", "property": "relaxed structure and formation energy", "method": {"name": "r²SCAN", "program": "dft", "known_error": "On compounds other than oxides and halides in our tests, it missed measured formation enthalpies by 0.06 eV per atom and volumes by 1.6% on average. Its competing phases and elements may have used one too. Put on one zero, their energies agreed within 0.13 meV per atom in nine of ten, but about one magnetic run in fifty ended in another state."}, "notes": ["A learned potential took the relaxation's first steps, and DFT finished it. No distortion of lower symmetry was looked for, except any that an order of spins or orbitals brings, so the crystal may be unstable against one.", "The hull is built from a list of measured and predicted phases of these elements, in the same method. Most of those were relaxed by a learned potential and then loosely by DFT, which in a few left the potential's cell as it was.", "In our tests the cohesive energies of 22 transition metals missed by 0.4 eV per atom on average, and a compound carries its elements' errors in proportion.", "r²SCAN puts Cu's and Ag's filled d levels too high, so such a compound's gap is typically 0.6 to 1.1 eV too narrow, and can close."], "values": {"formation_energy_eV_per_atom": -0.505, "energy_above_hull_meV_per_atom": 0, "cohesive_energy_eV_per_atom": 3.5, "band_gap_eV": 1.9, "gap_is_direct": false, "least_direct_gap_eV": 1.97, "density_g_per_cm3": 4.28, "volume_Å3_per_atom": 23.5, "magnetic_order": "none", "dimensions_of_bonding": 3, "is_polar": false, "nearest_neighbours_Å": {"Ge–S": 2.23, "In–S": 2.49, "Ag–S": 2.57}, "neighbours": {"Ag": "4 S at 2.57 Å [AgS₄ tetrahedron, angles 106 to 117°]", "In": "4 S at 2.49 Å [InS₄ tetrahedron, angles 105 to 118°]", "Ge": "4 S at 2.23 Å [GeS₄ tetrahedron]", "S": "1 Ge at 2.23 Å, 1 In at 2.49 Å and 1 Ag at 2.57 Å"}, "shortest_distances_of_other_pairs_Å": {"Ag–In": 3.83, "In–Ge": 3.83, "Ag–Ge": 3.96}, "lowest_mixture_of_other_formulas": [{"formula": "Ag2In2GeS6", "space_group": "Cc", "share_of_atoms": 0.786, "formation_energy_eV_per_atom": -0.531, "structure_is_from": "the Materials Project"}, {"formula": "GeS2", "space_group": "P2_1/c", "share_of_atoms": 0.214, "formation_energy_eV_per_atom": -0.402, "structure_is_from": "the Materials Project"}], "energy_above_that_mixture_meV_per_atom": -2}, "structure": {"cell": {"a": 5.607, "c": 10.465}, "sites": [["Ag", "2a", 0, 0, 0], ["In", "2c", 0, 0.5, 0.25], ["Ge", "2b", 0, 0, 0.5], ["S", "8g", 0.2065, 0.2424, 0.6277]], "relaxed_in": "r²SCAN", "before_relaxation": {"source": "a calculated one, made by putting other elements into a structure from the Materials Project or the Crystallography Open Database and relaxing it with the learned potential PET-OMat", "space_group": "I-4", "cell": {"a": 5.64, "c": 10.664}, "sites": [["Ag", "2a", 0, 0, 0], ["In", "2c", 0, 0.5, 0.25], ["Ge", "2b", 0, 0, 0.5], ["S", "8g", 0.2084, 0.2428, 0.6269]]}}, "notes_on_the_results": {"notes": ["Through its 4 S, Ag shares corners with 4 In and 4 Ge. Through its 4 S, In shares corners with 4 Ag and 4 Ge. Through its 4 S, Ge shares corners with 4 Ag and 4 In.", "The formation energy is relative to fcc Ag, tetragonal In, diamond Ge and orthorhombic S₈.", "Another structure of this formula, one from Alexandria in space group I-4 too, lies 1 meV per atom below the crystal, which counts as a tie, and its volume is about 5% larger.", "No moments survive from a start with parallel spins.", "The band gap is indirect, from a point near k = (0.04, 0.62, 0) to Γ. The least direct gap lies at Γ. Here k is in the reciprocal axes of the conventional cell."]}, "run_times": {"relaxation_and_ground_state": ["r²SCAN single point, 2 runs (7 atoms): 10 s (245 k-points) and 11 s (4×4×4 k-mesh, spin-polarised) on 4 vCPUs (AMD EPYC).", "r²SCAN relaxation (7 atoms, 4×4×4 k-mesh, 5 steps): 10 s on 4 vCPUs (AMD EPYC).", "r²SCAN single point with band energies, 3 runs (7 atoms, 4×4×4 k-mesh): from 6 s (bands at 15 k-points) to 13 s (bands at 81 k-points) on 4 vCPUs (AMD EPYC), summing to 26 s.", "Together these used 3.8 vCPU-minutes."]}}